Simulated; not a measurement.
{"formula": "BaTiO3", "space_group": "C222_1", "property": "point defect", "of": {"defect": "interstitial Ti"}, "method": {"name": "HSE06 supercell at one k-point, with the atoms held where r²SCAN left them after a search in PBEsol, and corrected for its size", "program": "VASP 6.6.1, with our DFT code for the band gap and the permittivities, and pydefect 0.10.1 for the correction"}, "notes": ["Charges from +4 to 0 were calculated, in a supercell of 90 atoms whose images lie 9.9 Å apart. There, at one mean-value k-point, away from Γ, VASP relaxed 14 defect structures with PBEsol, and then, with r²SCAN, the best at each charge that the defect held. A relaxation stops, often at its first step in the second functional, once it is predicted to gain under 4 meV more in the first or 8 meV in the second, and that gain is counted. One that runs out of steps may have up to 50 meV left. The size correction (after Kumagai and Oba) uses a static permittivity taken as 29 to over 200 by axis. In our DFT code's perturbation theory with r²SCAN a polar vibration is too near zero in frequency to fix the permittivity, and that vibration is taken as real and very soft.", "Where Ti has a partly filled d or f shell, its levels are less sure, since its structures and spins come from semilocal functionals, and a hybrid too can misplace such a shell.", "Each charge's spin was chosen at a k-point that splits degenerate levels, and in PBEsol unless another came close there, so a higher one may be the true one. Only its likeliest places were calculated, so a lower one may have been missed. Only the nearest neighbours are listed, so longer bonds may be left out.", "In such a compound of Ti, HSE06's gap may be too wide as well as too narrow, and the levels' depths err with it.", "The remaining notes are on the crystal's structure and ground state.", "The crystal lies 6 meV per atom above another structure of this formula, a measured one (COD 9016624) in space group R3m.", "A real form can lie above another if it is made at high pressure or temperature. DFT can also misrank two forms, as r²SCAN puts rutile above anatase, and hcp Co above bcc.", "The gap in r²SCAN is typically 20 to 30% too narrow, by our tests."], "caution": "Some of these results are doubtful; see the notes after them.", "values": {"host_band_gap_eV": 3.6, "stable_charges": null, "transition_levels": [{"charges": "+4/+3", "above_valence_band_eV": null, "below_conduction_band_eV": null}, {"charges": "+3/+2", "above_valence_band_eV": null, "below_conduction_band_eV": null}, {"charges": "+2/+1", "above_valence_band_eV": null, "below_conduction_band_eV": null}, {"charges": "+1/0", "above_valence_band_eV": null, "below_conduction_band_eV": null}]}, "structure": {"cell": {"a": 5.764, "b": 9.914, "c": 13.987}, "sites": [["Ba", "4b", 0, 0.0009, 0.25], ["Ba", "8c", 0.0146, 0.3343, 0.0966], ["Ti", "4a", 0.0271, 0, 0], ["Ti", "8c", 0.0237, 0.3314, 0.8461], ["O", "4b", 0, 0.5208, 0.25], ["O", "8c", 0.0004, 0.1644, 0.9196], ["O", "8c", 0.2244, 0.2557, 0.7532], ["O", "8c", 0.2473, 0.0822, 0.0806], ["O", "8c", 0.2489, 0.0844, 0.4191]], "relaxed_in": "r²SCAN", "starting_structure": "a calculated one from the Materials Project"}, "ground_state": {"method": "r²SCAN", "program": "our DFT code", "energy_above_hull_meV_per_atom": 6, "magnetic_order": "none"}, "notes_on_the_results": {"notes": ["VASP then ran HSE06 on three of the defect's structures and on the perfect cell, with the atoms held. Those are the states that were stable in r²SCAN or might become so, with any other spin that lay lowest in PBEsol but that neither of the two could hold, and the hybrid hasn't tested any other charge. The valence-band top is the perfect cell's highest level, moved by r²SCAN's step from its k-point to the true top, and the gap of 3.6 eV is HSE06's by our DFT code.", "The study in r²SCAN has these doubts. A separate search, for the crystal's doping limits, found this defect lower, with a formation energy at the valence-band top of −6.06 eV at a charge of +3. So which charges are stable isn't settled, nor is any level or energy that this undercuts. Whether a charge more negative than +1 is stable isn't known, since that turns on an energy that this method can't give. The hybrid ran only on its structures, so a level beside a charge of +4, +3, +2, +1 and 0 isn't settled here either.", "As the Fermi level rises through the gap, the defect's charge seems to go from +4 to +3, then +2, then +1, then 0. (+4/+3) isn't settled, and came out 2.47 eV above the valence-band top and 1.13 eV below the conduction-band bottom. (+3/+2) isn't settled: at a charge of +2, a further electron may well be held like the one before it, but this method can't show by how much. (+2/+1) isn't settled: at a charge of +2, a further electron may well be held like the one before it, but this method can't show by how much. (+1/0) isn't settled: at a charge of +1, a further electron may well be held like the one before it, but this method can't show by how much. It isn't known whether the defect can turn negative.", "Counting from the valence-band top, the study from r²SCAN's energies, in the same gap, has (+4/+3) at 2.69 eV; (+3/+2) at 3.57 eV; (+2/+1) not settled; (+1/0) not settled. Not all of that study's levels are settled.", "At a charge of +4, it has 3 O at 1.73 Å, and one Ba atom has moved 0.8 Å away from it. At a charge of +3, with one unpaired electron and 75% of the atoms' spin on one Ti, it has 4 O at 1.91 Å.", "These further numbers aren't settled. By HSE06's own states, at +4, +3 and +2, (+3/+2) lies 0.13 eV inside the conduction band."], "on_the_method": {"known_error": "This sort of defect wasn't checked systematically, but donors' levels deeper than 0.1 eV were 0.3 eV from measured ones on average, and anion vacancies' 0.5 eV."}}, "run_times": {"this_property": ["Our DFT code, r²SCAN single point (30 atoms, 24 k-points): 22 s on 4 vCPUs (AMD EPYC).", "Our DFT code, HSE06 single point (30 atoms, 32 k-points): 3.1 min on 16 vCPUs (AMD EPYC).", "Our DFT code, r²SCAN single point with band energies (30 atoms, 75 k-points, bands at 4 k-points): 14 s on 16 vCPUs (AMD EPYC).", "Our DFT code, r²SCAN DFPT Γ-point phonons, permittivity and Born charges with their ground state (30 atoms, 48 k-points, further k-points of its own for the field's response): 2.5 min on 16 vCPUs (AMD EPYC).", "Our DFT code, r²SCAN DFPT Γ-point phonons with their ground state (30 atoms, 192 k-points): 8.7 min on 16 vCPUs (AMD EPYC).", "pydefect, finite-size charge corrections, 18 runs: 2 to 4 s each on 4 vCPUs (Intel Xeon), summing to 53 s.", "Its runs, timed or not, include those on the perfect crystal, and the semilocal search for the defect's structures."]}}